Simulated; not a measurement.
{"material": "LaH₂ on 4H-SiC(0001)", "family": "contacts to silicon carbide", "design": {"semiconductor": "4H-SiC", "face": "(0001)", "contact": "LaH2"}, "name": "LaH₂ on 4H-SiC(0001)", "semiconductor": "4H-SiC", "semiconductor_face": "(0001)", "contact": "LaH2", "contact_structure": "relaxed from COD 1538926", "contact_space_group": "Fm-3m", "spin": "none, so any magnetic order is left out", "terminating_element": null, "segregated_element": null, "method": "Periodic cells of alternating semiconductor and contact, each with two interfaces and its own orientation of the contact, which takes the strain. The learned potential PET-MAD chose each cell's endings and arrangement. Our DFT code then relaxed all but the semiconductor's middle in r²SCAN (with that build's own PAW datasets, at 510 eV). That build's own runs of the bulk crystals set its energies and levels against tables of the crystals' lattices, energies of formation and HSE06 band edges. Those tables and the comparison with measurements were made beforehand, with older builds of our DFT code. The potential searched the cell twice, on slabs with 6 and with 12 Å of the contact, and the first structure was kept unless the second was over 0.02 J/m² lower by that potential. A barrier joins r²SCAN's Fermi level to the bulk's HSE06 band edges through the electrostatic potential in that middle, with spin–orbit coupling in the valence edge. It is the named face's, and the interface energy is the mean of that face's and the opposite one's. The interface energy is against the bulk semiconductor and the strained contact, whose strain energy is the learned potential's, at the chemical potentials given, which are in the middle of any range that is left free, and against the pure element for any added atoms. That with no reservoir has each cell at the potentials that favour it least, of those that the two crystals allow. A relaxation has settled once its forces are under 0.12 eV/Å and the next step promises under 0.03 eV, or once they are under 0.35 eV/Å and two steps have gained under 0.03 eV.", "check_against_measurements": {"summary": "This method failed its comparison with measurements on such contacts. Against 8 published barriers of cleanly laid or reacted contacts on bare 6H-SiC, it was 0.39 eV off (root mean square), and 0.18 eV too high on average. Seven more, on oxygen-covered 3C-SiC, were 0.71 eV too low. Over all 15, the difference between two contacts was 0.51 eV off, which is worse than the 0.41 eV of predicting none, and had the right sign in only 12 of 23 pairs that differ by 0.2 eV or more. Most compounds, and interface energies, are unchecked. The calculated gaps are 0.11 to 0.14 eV under the measured ones in Hara's thesis (Kyoto University). So these values are this method's, and aren't known to be a real contact's.", "properties": {}}, "notes": ["with one cell, the barrier is that of the arrangement found, and another search could give a different one", "on this polar face the barrier is rough, as the potential's slope in the semiconductor's middle is followed in a straight line to the face", "every interface is clean and at 0 K; the search lets the outer 3 to 4 Å of each crystal mix, which for a reactive metal can take up most or all of the contact, as that may be only 11 Å thick", "the search is short and can miss the lowest arrangement, and the barriers have no image lowering or band bending", "the k-mesh is shifted to leave out the zone's centre, so states at a band's very edge aren't sampled; a negative barrier means that the Fermi level lies in the band, and its size is rough", "VASP supplied the band edges' small steps from the k-mesh to the true extrema, and the spin–orbit shift", "the search could add or remove outer atoms, so the element that meets the contact needn't be the one that usually ends this face"], "electron_barrier_eV": 0.83, "hole_barrier_eV": 2.31, "hse06_band_gap_eV": 3.14, "interface_energy_J_per_m2": 1.31, "interface_energy_with_no_reservoir_J_per_m2": 1.67, "values_are": "means over the cells", "cells_without_a_result": 0, "barrier_standard_error_eV": 0.27, "barrier_standard_error_is": "from the 0.27 eV by which such a contact's cells usually scatter", "chemical_potentials_against_the_elements_eV": {"Si": -0.36, "C": -0.36, "La": -1.11, "H": -0.56}, "cells": [{"contact_face": "(111)", "contact_strains_percent": [1.6, 1.6], "area_angstrom2": 57.4, "formula": "C64H36La16Si63", "electron_barrier_eV": 0.83, "hole_barrier_eV": 2.31, "interface_energy_J_per_m2": 1.31, "rough_electron_barrier_at_the_opposite_face_eV": 2.41, "k_mesh": [4, 4, 1], "largest_force_eV_per_angstrom": 0.058, "relaxation_settled": true, "thickest_mixed_layer_angstrom": 0.7, "contact_atoms": 52, "contact_atoms_over_3.6_angstrom_from_the_semiconductors": 31, "structure_from_the_learned_potential": {"lattice_angstrom": [[-1.538, 7.991, 0.0], [-6.152, -5.327, 0.0], [-0.747, 3.047, 35.907]], "species": ["H", "H", "H", "H", "H", "H", "H", "H", "H", "H", "H", "La", "La", "La", "La", "C", "C", "C", "C", "C", "C", "C", "Si", "Si", "Si", "Si", "Si", "Si", "Si", "C", "C", "C", "C", "C", "C", "C", "Si", "Si", "Si", "Si", "Si", "Si", "Si", "C", "C", "C", "C", "C", "C", "C", "Si", "Si", "Si", "Si", "Si", "Si", "Si", "C", "C", "C", "C", "C", "C", "C", "Si", "Si", "Si", "Si", "Si", "Si", "Si", "C", "C", "C", "C", "C", "C", "C", "Si", "Si", "Si", "Si", "Si", "Si", "Si", "C", "C", "C", "C", "C", "C", "C", "Si", "Si", "Si", "Si", "Si", "Si", "Si", "C", "C", "C", "C", "C", "C", "C", "Si", "Si", "Si", "Si", "Si", "Si", "Si", "C", "C", "C", "C", "C", "C", "C", "Si", "Si", "Si", "Si", "Si", "Si", "Si", "C", "C", "C", "C", "C", "C", "C", "Si", "Si", "Si", "Si", "Si", "Si", "Si", "H", "H", "H", "H", "H", "C", "La", "H", "H", "H", "La", "La", "La", "H", "H", "H", "H", "H", "H", "H", "H", "H", "La", "La", "La", "La", "H", "H", "H", "H", "H", "H", "H", "H", "La", "La", "La", "La"], "cartesian_positions_angstrom": [[-1.549, -0.907, -15.129], [-4.637, -3.554, -14.969], [-5.387, 0.425, -14.991], [-2.298, 3.113, -14.968], [-7.249, 2.297, -14.115], [-2.973, 0.583, -14.135], [-3.65, 5.08, -14.148], [-4.016, -1.53, -13.234], [-4.62, 2.647, -13.422], [-1.301, 5.271, -13.233], [-0.854, 1.578, -13.194], [-1.537, -0.901, -12.599], [-4.724, -3.894, -12.403], [-5.041, 0.494, -12.409], [-2.536, 3.358, -12.407], [-4.617, 2.661, -10.519], [-0.019, 0.015, -10.462], [-3.087, -0.026, -10.463], [-3.055, 5.329, -10.463], [-4.63, -2.677, -10.334], [-6.139, -0.007, -10.332], [-1.545, 2.678, -10.329], [-4.588, 4.449, -9.812], [-6.178, 1.793, -9.81], [-3.084, 1.743, -9.81], [-6.195, -3.547, -9.756], [-4.604, -0.931, -9.754], [-1.541, -0.89, -9.752], [-1.514, 4.468, -9.756], [-6.15, 1.788, -7.892], [-4.602, 4.428, -7.894], [-3.09, 1.768, -7.892], [-1.539, -0.891, -7.869], [-6.156, -3.561, -7.854], [-1.543, 4.445, -7.854], [-4.607, -0.89, -7.853], [-6.146, 3.553, -7.256], [-3.075, 3.544, -7.257], [-4.619, 0.888, -7.256], [-3.075, -1.789, -7.248], [-1.548, 0.889, -7.248], [-1.53, 6.22, -7.248], [-6.153, -1.779, -7.242], [-1.542, 0.886, -5.349], [-3.075, 3.548, -5.352], [-6.152, -1.777, -5.344], [-1.535, 6.219, -5.348], [-3.072, -1.781, -5.349], [-4.615, 0.889, -5.352], [-6.148, 3.552, -5.352], [-6.151, -3.554, -4.731], [-1.538, 4.439, -4.732], [-4.612, -0.889, -4.732], [-6.15, 1.778, -4.729], [-1.538, -0.889, -4.729], [-3.077, 1.775, -4.729], [-4.611, 4.436, -4.73], [-6.152, -3.552, -2.836], [-1.538, 4.44, -2.836], [-4.614, -0.888, -2.836], [-6.152, 1.776, -2.836], [-1.538, -0.888, -2.836], [-3.076, 1.776, -2.836], [-4.614, 4.44, -2.836], [-4.614, -2.664, -2.205], [-6.152, -0.0, -2.205], [-3.076, -0.0, -2.205], [-4.614, 2.664, -2.205], [0.0, 0.0, -2.205], [-1.538, 2.664, -2.205], [-3.076, 5.327, -2.205], [-4.614, -2.664, -0.312], [-6.152, -0.0, -0.312], [-3.076, -0.0, -0.312], [-4.614, 2.664, -0.312], [0.0, 0.0, -0.312], [-1.538, 2.664, -0.312], [-3.076, 5.327, -0.312], [-6.152, -3.552, 0.312], [-1.538, 4.44, 0.312], [-4.614, -0.888, 0.312], [-6.152, 1.776, 0.312], [-1.538, -0.888, 0.312], [-3.076, 1.776, 0.312], [-4.614, 4.44, 0.312], [-6.152, -3.552, 2.199], [-1.538, 4.44, 2.199], [-4.614, -0.888, 2.199], [-6.152, 1.776, 2.199], [-1.538, -0.888, 2.199], [-3.076, 1.776, 2.199], [-4.614, 4.44, 2.199], [-1.538, 0.888, 2.83], [-3.076, 3.552, 2.83], [-6.152, -1.776, 2.83], [-1.538, 6.215, 2.83], [-3.076, -1.776, 2.83], [-4.614, 0.888, 2.83], [-6.152, 3.552, 2.83], [-1.536, 0.886, 4.73], [-3.073, 3.556, 4.728], [-6.152, -1.775, 4.73], [-1.536, 6.214, 4.731], [-3.077, -1.774, 4.732], [-4.61, 0.89, 4.731], [-6.151, 3.552, 4.736], [-6.155, -3.55, 5.347], [-1.537, 4.44, 5.35], [-4.618, -0.885, 5.344], [-6.149, 1.774, 5.348], [-1.536, -0.892, 5.344], [-3.07, 1.782, 5.342], [-4.611, 4.44, 5.347], [-3.067, 1.788, 7.233], [-1.535, -0.896, 7.245], [-4.622, -0.883, 7.244], [-1.537, 4.44, 7.249], [-6.158, -3.545, 7.25], [-4.607, 4.442, 7.249], [-6.15, 1.772, 7.251], [-3.075, 0.017, 7.832], [-7.689, 2.667, 7.844], [-4.612, -2.664, 7.843], [-4.603, 2.659, 7.858], [-3.061, 5.316, 7.882], [-6.168, -0.005, 7.882], [-1.545, 2.68, 7.898], [-3.076, 0.02, 9.71], [-4.611, -2.666, 9.761], [-7.693, 2.666, 9.766], [-4.602, 2.656, 9.759], [-1.542, 2.691, 9.808], [-6.173, -0.005, 9.812], [-3.056, 5.311, 9.811], [-4.598, -0.871, 10.264], [-1.563, -0.883, 10.268], [-6.162, -3.54, 10.304], [-6.144, 1.782, 10.311], [-4.608, 4.426, 10.31], [-3.07, 1.764, 10.488], [-1.535, 4.432, 10.642], [-4.443, -0.899, 11.763], [-1.662, -0.782, 11.77], [-6.152, 1.843, 11.846], [-4.662, 4.414, 11.851], [-6.115, -3.575, 11.856], [-1.511, 4.455, 12.488], [-2.21, 2.23, 13.453], [-4.601, 1.749, 13.55], [-0.701, 0.305, 13.512], [-3.906, -2.278, 13.564], [-6.137, 3.496, 13.644], [-2.991, 5.996, 13.705], [-5.551, -0.479, 13.719], [-6.11, -2.776, 14.505], [-3.876, 3.864, 14.525], [-6.916, 1.385, 14.592], [-3.061, -0.07, 14.52], [-1.449, 4.52, 15.546], [-5.31, -0.472, 16.212], [-2.322, 2.112, 16.118], [-6.142, 3.496, 16.137], [-3.098, 6.205, 16.203], [-6.206, -2.654, 16.933], [-3.055, -0.05, 16.942], [-6.937, 1.202, 17.004], [-3.753, 3.942, 16.949], [-4.618, 1.734, 17.767], [-1.536, 4.373, 17.922], [-3.849, -2.303, 17.696], [-0.738, 0.399, 17.763], [-6.119, -2.71, 19.338], [-3.048, -0.08, 19.34], [-6.91, 1.265, 19.484], [-3.858, 3.933, 19.342], [-0.776, 0.439, 20.278], [-3.817, -2.271, 20.149], [-1.575, 4.312, 20.326], [-4.528, 1.687, 20.278]]}, "structure_relaxed_in_r2scan": {"lattice_angstrom": [[-1.538, 7.991, 0.0], [-6.152, -5.327, 0.0], [-0.771, 3.039, 35.942]], "species": ["H", "H", "H", "H", "H", "H", "H", "H", "H", "H", "H", "La", "La", "La", "La", "C", "C", "C", "C", "C", "C", "C", "Si", "Si", "Si", "Si", "Si", "Si", "Si", "C", "C", "C", "C", "C", "C", "C", "Si", "Si", "Si", "Si", "Si", "Si", "Si", "C", "C", "C", "C", "C", "C", "C", "Si", "Si", "Si", "Si", "Si", "Si", "Si", "C", "C", "C", "C", "C", "C", "C", "Si", "Si", "Si", "Si", "Si", "Si", "Si", "C", "C", "C", "C", "C", "C", "C", "Si", "Si", "Si", "Si", "Si", "Si", "Si", "C", "C", "C", "C", "C", "C", "C", "Si", "Si", "Si", "Si", "Si", "Si", "Si", "C", "C", "C", "C", "C", "C", "C", "Si", "Si", "Si", "Si", "Si", "Si", "Si", "C", "C", "C", "C", "C", "C", "C", "Si", "Si", "Si", "Si", "Si", "Si", "Si", "C", "C", "C", "C", "C", "C", "C", "Si", "Si", "Si", "Si", "Si", "Si", "Si", "H", "H", "H", "H", "H", "C", "La", "H", "H", "H", "La", "La", "La", "H", "H", "H", "H", "H", "H", "H", "H", "H", "La", "La", "La", "La", "H", "H", "H", "H", "H", "H", "H", "H", "La", "La", "La", "La"], "cartesian_positions_angstrom": [[-1.547, -0.914, -15.124], [-4.678, -3.537, -14.976], [-5.38, 0.362, -14.97], [-2.264, 3.144, -14.972], [-7.095, 2.188, -14.086], [-2.973, 0.744, -14.09], [-3.795, 5.041, -14.005], [-4.057, -1.487, -13.273], [-4.618, 2.653, -13.424], [-1.303, 5.224, -13.27], [-0.81, 1.571, -13.239], [-1.547, -0.903, -12.576], [-4.687, -3.871, -12.397], [-5.075, 0.529, -12.394], [-2.548, 3.327, -12.397], [-4.614, 2.664, -10.516], [-0.01, 0.008, -10.473], [-3.078, -0.011, -10.473], [-3.064, 5.329, -10.472], [-4.619, -2.663, -10.338], [-6.148, -0.004, -10.333], [-1.535, 2.67, -10.334], [-4.588, 4.452, -9.796], [-6.177, 1.793, -9.796], [-3.078, 1.747, -9.796], [-6.186, -3.546, -9.761], [-4.601, -0.92, -9.759], [-1.538, -0.888, -9.752], [-1.517, 4.465, -9.759], [-6.149, 1.79, -7.883], [-4.603, 4.431, -7.883], [-3.089, 1.771, -7.883], [-1.539, -0.888, -7.873], [-6.152, -3.561, -7.859], [-1.546, 4.446, -7.858], [-4.606, -0.884, -7.859], [-6.147, 3.555, -7.251], [-3.075, 3.546, -7.25], [-4.619, 0.89, -7.251], [-3.078, -1.783, -7.249], [-1.544, 0.893, -7.25], [-1.531, 6.219, -7.249], [-6.152, -1.776, -7.252], [-1.542, 0.888, -5.348], [-3.076, 3.549, -5.346], [-6.152, -1.776, -5.349], [-1.537, 6.22, -5.348], [-3.074, -1.779, -5.348], [-4.617, 0.89, -5.347], [-6.15, 3.554, -5.347], [-6.151, -3.551, -4.732], [-1.538, 4.439, -4.733], [-4.614, -0.888, -4.732], [-6.151, 1.779, -4.73], [-1.538, -0.888, -4.731], [-3.079, 1.776, -4.73], [-4.612, 4.437, -4.73], [-6.152, -3.552, -2.836], [-1.538, 4.44, -2.836], [-4.614, -0.888, -2.836], [-6.152, 1.776, -2.836], [-1.538, -0.888, -2.836], [-3.076, 1.776, -2.836], [-4.614, 4.44, -2.836], [-4.614, -2.664, -2.205], [-6.152, 0.0, -2.205], [-3.076, 0.0, -2.205], [-4.614, 2.664, -2.205], [0.0, 0.0, -2.205], [-1.538, 2.664, -2.205], [-3.076, 5.327, -2.205], [-4.614, -2.664, -0.312], [-6.152, 0.0, -0.312], [-3.076, 0.0, -0.312], [-4.614, 2.664, -0.312], [0.0, 0.0, -0.312], [-1.538, 2.664, -0.312], [-3.076, 5.327, -0.312], [-6.152, -3.552, 0.312], [-1.538, 4.44, 0.312], [-4.614, -0.888, 0.312], [-6.152, 1.776, 0.312], [-1.538, -0.888, 0.312], [-3.076, 1.776, 0.312], [-4.614, 4.44, 0.312], [-6.152, -3.552, 2.199], [-1.538, 4.44, 2.199], [-4.614, -0.888, 2.199], [-6.152, 1.776, 2.199], [-1.538, -0.888, 2.199], [-3.076, 1.776, 2.199], [-4.614, 4.44, 2.199], [-1.538, 0.888, 2.83], [-3.076, 3.552, 2.83], [-6.152, -1.776, 2.83], [-1.538, 6.215, 2.83], [-3.076, -1.776, 2.83], [-4.614, 0.888, 2.83], [-6.152, 3.552, 2.83], [-1.537, 0.886, 4.73], [-3.073, 3.554, 4.729], [-6.153, -1.775, 4.731], [-1.534, 6.213, 4.731], [-3.077, -1.776, 4.732], [-4.612, 0.889, 4.73], [-6.152, 3.553, 4.734], [-6.155, -3.55, 5.349], [-1.538, 4.439, 5.356], [-4.617, -0.886, 5.347], [-6.149, 1.774, 5.349], [-1.535, -0.892, 5.346], [-3.072, 1.78, 5.346], [-4.61, 4.439, 5.349], [-3.068, 1.784, 7.235], [-1.534, -0.894, 7.242], [-4.62, -0.885, 7.244], [-1.537, 4.438, 7.257], [-6.156, -3.549, 7.247], [-4.607, 4.439, 7.248], [-6.149, 1.772, 7.249], [-3.073, 0.013, 7.846], [-7.688, 2.665, 7.85], [-4.612, -2.666, 7.849], [-4.602, 2.656, 7.868], [-3.065, 5.319, 7.888], [-6.161, -0.004, 7.889], [-1.544, 2.672, 7.908], [-3.074, 0.012, 9.718], [-4.611, -2.667, 9.761], [-7.692, 2.664, 9.764], [-4.606, 2.656, 9.767], [-1.538, 2.683, 9.811], [-6.161, -0.003, 9.813], [-3.06, 5.315, 9.812], [-4.59, -0.876, 10.286], [-1.562, -0.883, 10.29], [-6.163, -3.54, 10.318], [-6.146, 1.781, 10.324], [-4.608, 4.423, 10.32], [-3.072, 1.76, 10.539], [-1.53, 4.431, 10.631], [-4.399, -0.91, 11.778], [-1.643, -0.718, 11.788], [-6.171, 1.825, 11.854], [-4.648, 4.403, 11.853], [-6.105, -3.569, 11.856], [-1.52, 4.455, 12.46], [-2.237, 2.268, 13.559], [-4.604, 1.785, 13.736], [-0.702, 0.351, 13.678], [-3.897, -2.276, 13.608], [-6.132, 3.518, 13.691], [-2.989, 6.016, 13.759], [-5.544, -0.475, 13.753], [-6.107, -2.763, 14.558], [-3.89, 3.909, 14.568], [-6.898, 1.382, 14.638], [-3.073, -0.071, 14.5], [-1.495, 4.506, 15.442], [-5.34, -0.484, 16.218], [-2.336, 2.105, 16.163], [-6.159, 3.48, 16.147], [-3.104, 6.192, 16.224], [-6.18, -2.694, 17.0], [-3.081, -0.077, 16.983], [-6.951, 1.2, 17.058], [-3.816, 3.935, 17.006], [-4.62, 1.708, 17.764], [-1.56, 4.341, 17.911], [-3.855, -2.3, 17.718], [-0.766, 0.385, 17.759], [-6.154, -2.718, 19.376], [-3.073, -0.092, 19.381], [-6.932, 1.241, 19.542], [-3.868, 3.915, 19.38], [-0.759, 0.428, 20.265], [-3.859, -2.314, 20.19], [-1.605, 4.322, 20.307], [-4.58, 1.676, 20.265]]}}], "notes_on_the_results": {"notes": ["in the cell part of the thin contact has sheared or left its crystal's sites, and the interface energy includes what that gained", "the search could add or remove atoms at the chemical potentials given, as if from a reservoir, and the interface energy includes what that gained; had the two crystals been their only source, with pure elements left over, the same cells would give 1.67 J/m², or less if those elements reacted in turn"]}, "run_times": ["structure search with the learned potential PET-MAD (179 atoms): 1,138 s on 16 vCPUs (AMD EPYC).", "structure search with the learned potential PET-MAD (179 atoms): 1,774 s on 16 vCPUs (AMD EPYC).", "r²SCAN relaxation of a contact's cell in our DFT code (179 atoms): 119 s on 16 vCPUs (Intel Xeon).", "r²SCAN single point of a contact's cell in our DFT code (179 atoms): 238 s on 16 vCPUs (Intel Xeon).", "r²SCAN single point of the bulk semiconductor in our DFT code (8 atoms): 4 s on 16 vCPUs (AMD EPYC).", "r²SCAN single points of the bulk references in our DFT code, 5 runs (1 to 8 atoms): 3 to 14 s each on 8 vCPUs (AMD EPYC, Intel Xeon).", "r²SCAN single points of the bulk references in our DFT code (2 atoms): 4 s on 16 vCPUs (AMD EPYC)."]}